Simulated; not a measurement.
{"formula": "Tb2TiO5", "space_group": "Pnma", "property": "band gap", "method": {"name": "HSE06, without phonons or spin–orbit coupling", "program": "our DFT code"}, "notes": ["HSE06's band edges were sought on its k-mesh, at points where the ground state's bands lie at or near their edges, and where its own levels pointed to a narrower gap. So a place that symmetry doesn't fix is usually taken from those bands, and is only rough.", "Real 4f levels can lie within the gap, and absorb light below it.", "Coordinates of k are in the reciprocal axes of the conventional cell.", "The remaining notes are on the crystal's structure and ground state.", "Tb is calculated as trivalent, with its 4f electrons held in the core, so their moment and levels are left out. Its PAW file is pslibrary's, regenerated with an added f projector that was set by agreement with VASP."], "caution": "The crystal's structure or ground state is in some doubt; see the notes after the results.", "values": {"band_gap_eV": 5.2, "gap_type": "indirect", "valence_top_at": "near k = (0.37, 0.36, 0)", "conduction_bottom_at": "Γ", "least_direct_gap_eV": 5.28, "least_direct_gap_at": "Γ"}, "structure": {"cell": {"a": 10.381, "b": 3.704, "c": 11.275}, "sites": [["Tb", "4c", 0.1145, 0.25, 0.2233], ["Tb", "4c", 0.1367, 0.25, 0.5558], ["Ti", "4c", 0.1745, 0.25, 0.8802], ["O", "4c", 0.008, 0.25, 0.8455], ["O", "4c", 0.2238, 0.25, 0.0419], ["O", "4c", 0.257, 0.25, 0.7298], ["O", "4c", 0.2643, 0.25, 0.3829], ["O", "4c", 0.4933, 0.25, 0.1049]], "relaxed_in": "r²SCAN", "starting_structure": "a calculated one from the Materials Project"}, "ground_state": {"method": "r²SCAN", "program": "our DFT code", "energy_above_hull_meV_per_atom": 0, "band_gap_eV": 3.88, "magnetic_order_without_4f_moments": "none"}, "notes_on_the_results": {"notes": ["The remaining notes are on the crystal's structure and ground state.", "Learned potentials relaxed some other structures of this formula and put them higher, and DFT didn't calculate them, so one may still be lower.", "Tb's filled 4f level can really lie above the anions' bands, and narrow the gap greatly. Tb₂O₃'s measured optical gap is 3.8 eV (quoted by Gillen et al., arXiv:1208.0503), while in our test HSE06 gave 5.1 with Tb's 4f shell frozen."], "on_the_method": {"known_error": "In our tests on 35 oxides of early transition metals to which it gave over 4 eV, HSE06's gap was always wider than the measured one, mostly an edge of absorption, by 1.0 eV on average."}}, "run_times": {"this_property": ["Our DFT code, HSE06 single point with band energies (32 atoms, 12 k-points, bands at 7 k-points): 5.2 min on 16 vCPUs (AMD EPYC)."]}}